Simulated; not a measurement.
{"formula": "RbSbO2", "space_group": "C2/c", "property": "band gap", "method": {"name": "HSE06, without phonons or spin–orbit coupling, but for the values that name the coupling", "program": "dft", "known_error": "In our tests on 31 oxides and halides of Zn, Cd, Ga, In, Ge, Sn or Sb, HSE06's gap was nearly always narrower than the measured one, by 0.55 eV on average."}, "notes": ["HSE06's band edges were sought on its k-mesh, at points where the ground state's bands lie at or near their edges, and where its own levels pointed to a narrower gap. So a place that symmetry doesn't fix is usually taken from those bands, and is only rough.", "The change that spin–orbit coupling makes to the gap is from HSE06 made self-consistent with it.", "Coordinates of k are in the reciprocal axes of the conventional cell."], "caution": "The crystal's structure or ground state is in some doubt; see the notes after the results.", "values": {"band_gap_eV": 3.22, "gap_type": "indirect, but nearly direct", "valence_top_at": "near k = (0, 0.75, 0)", "conduction_bottom_at": "zone-boundary point k = (0, 1, 0)", "least_direct_gap_eV": 3.23, "least_direct_gap_at": "zone-boundary point k = (0, 1, 0)", "band_gap_with_spin_orbit_eV": 3.21, "least_direct_gap_with_spin_orbit_eV": 3.23}, "structure": {"cell": {"a": 8, "b": 9.021, "c": 5.596, "beta": 123.32}, "sites": [["Rb", "4e", 0, 0.1415, 0.25], ["Sb", "4e", 0, 0.5892, 0.25], ["O", "8f", 0.1756, 0.4528, 0.21]], "relaxed_in": "r²SCAN", "starting_structure": "a calculated one from the Materials Project"}, "ground_state": {"method": "r²SCAN", "program": "dft", "energy_above_hull_meV_per_atom": 0, "band_gap_eV": 2.56, "band_gap_with_spin_orbit_eV": 2.55, "magnetic_order": "none"}, "notes_on_the_results": {"notes": ["At their nearest, the two edges' k-points lie 0.18 Å⁻¹ apart.", "The remaining notes are on the crystal's structure and ground state.", "Learned potentials relaxed some other structures of this formula and put them higher, and DFT didn't calculate them, so one may still be lower."]}, "run_times": {"this_property": ["HSE06 single point with band energies, 2 runs (8 atoms): 9 s (3×3×3 k-mesh, bands at 2 k-points) and 15 s (60 k-points, bands at 3 k-points) on 16 vCPUs (AMD EPYC).", "HSE06+SOC single point with band energies (8 atoms, 3×3×3 k-mesh, bands at 2 k-points): 51 s on 16 vCPUs (AMD EPYC).", "Together these used 20 vCPU-minutes."]}}